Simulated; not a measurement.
{"formula": "Ba8InSn2", "space_group": "C2/m", "property": "magnetic ground state among collinear orders", "method": {"name": "r²SCAN", "program": "dft", "known_error": "On metals with no moment on V to Ni or in an f shell in our tests, it told rightly whether a magnet has a net moment or is an antiferromagnet in 4 of 7, gave moments to 7 of 18 that have no magnetic order, and made weak magnets' moments several times too large. Its competing phases and elements may have used any of our builds. Put on one zero, their energies agreed within 0.13 meV per atom in nine of ten, but about one magnetic run in fifty ended in another state."}, "notes": ["The moments are spins alone, and a site's is that within a sphere whose radius is about 0.4 of its atom's shortest bond.", "A label such as Ba1 counts that element's sites, in the structure's order.", "The values with spin–orbit coupling rest on a further run, with no atom moved and the spins started along c. All the others leave it out."], "caution": "Some of these results are doubtful; see the notes after them.", "structure": {"cell": {"a": 21.767, "b": 5.974, "c": 8.241, "beta": 104.16}, "sites": [["Ba", "4i", 0.0936, 0, 0.4446], ["Ba", "4i", 0.1629, 0, 0.9537], ["Ba", "4i", 0.2931, 0, 0.6923], ["Ba", "4i", 0.4671, 0, 0.2065], ["In", "2a", 0, 0, 0], ["Sn", "4i", 0.307, 0, 0.2802]], "relaxed_in": "r²SCAN", "starting_structure": "a calculated one from the Alexandria database"}, "values": {"magnetic_order": "antiferromagnetic", "kind_of_order_is_decided_in_this_method": true, "net_moment_μB_per_formula_unit": 0.0, "site_moments_μB": {"Ba1": [0.19, -0.19], "Ba3": [0.05, -0.05], "Ba4": [0.1, -0.1], "In": [0.26, -0.26]}, "with_spin_orbit": {"sizes_of_spin_moments_μB": {"Ba": {"from": 0.02, "to": 0.19}, "In": 0.26}}, "without_it_on_the_same_k_points": {"sizes_of_spin_moments_μB": {"Ba": {"from": 0.02, "to": 0.19}, "In": 0.26}}, "list_of_orders": [{"order": "the ground state's order (spins opposed in all of the Ba1–In pairs at 3.74 Å, none of the Ba1–Ba1 pairs at 5.96 Å and all at 7.32 Å)", "energy_meV_per_magnetic_atom": -8.6}, {"order": "spins opposed in all of the Ba1–In pairs at 3.74 Å, none of the Ba1–Ba1 pairs at 5.96 Å and none at 7.32 Å", "energy_meV_per_magnetic_atom": 0}, {"order": "spins opposed in all of the Ba1–Ba1 pairs at 5.96 Å and half at 7.32 Å (no moment on In)", "energy_meV_per_magnetic_atom": 23}]}, "ground_state": {"method": "r²SCAN", "program": "dft", "energy_above_hull_meV_per_atom": 38}, "notes_on_the_results": {"notes": ["By their coarse meshes of k-points, the list's energies can be several meV off.", "Spins are opposed in all of the Ba1–In pairs at 3.73 Å and in none of the Ba1–Ba1 pairs at 4.39 Å. The spins form alternating (101) layers, 3.5 Å apart. DFT often gives a metal weak moments that the real one lacks, so this one's may not be real.", "This is the lowest state found from 13 collinear starts. The list's distances and energies, per magnetic atom, are from rougher runs with fewer k-points, on the structure relaxed from parallel spins. With the two compared states relaxed and with the full k-points, this state lies 7.2 meV per magnetic atom below the state that parallel spins led to. Some spins of a parallel start turned over by themselves, so there is no relaxed parallel state to compare with. The list leaves out further states, from +34 up. The atoms that count as magnetic here are 1/4 of the Ba and all of the In."]}}